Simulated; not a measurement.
{"formula": "Sr3Ni3Cu", "space_group": "Cmcm", "property": "electric field gradients and quadrupole couplings", "method": {"name": "r²SCAN", "program": "our DFT code", "known_error": "In our tests on 74 crystals, 83 quadrupole couplings of various elements lay typically 10% from the measured ones, and within 25% four times in five, though small ones can be far off."}, "notes": ["The gradients are for atoms at rest. Vzz is the tensor's principal value of largest size. A coupling is the size of eQVzz/h, for the isotope's tabulated quadrupole moment Q (Stone, IAEA, INDC(NDS)-0833, 2021). A site's number counts its element's sites in the structure's order."], "caution": "Some of these results are doubtful; see the notes after them.", "values": {"sites": {"Sr1": {"Vzz_1e21_V_per_m2": 3.88, "asymmetry": 0.15, "isotope": "87Sr", "quadrupole_coupling_size_MHz": 28.6, "highest_NQR_line_MHz": 4.76}, "Sr2": {"Vzz_1e21_V_per_m2": 7.21, "asymmetry": 0.69, "isotope": "87Sr", "quadrupole_coupling_size_MHz": 53.2, "highest_NQR_line_MHz": 8.51}, "Ni1": {"Vzz_1e21_V_per_m2": -2.39, "asymmetry": 0.55, "isotope": "61Ni", "quadrupole_coupling_size_MHz": 9.38, "highest_NQR_line_MHz": 4.92}, "Ni2": {"Vzz_1e21_V_per_m2": 3.14, "asymmetry": 0.32, "isotope": "61Ni", "quadrupole_coupling_size_MHz": 12.3, "highest_NQR_line_MHz": 6.26}, "Cu": {"Vzz_1e21_V_per_m2": -4.5, "asymmetry": 0.66, "Vzz_axis": "along a", "isotope": "63Cu", "quadrupole_coupling_size_MHz": 24.0, "highest_NQR_line_MHz": 12.8}}}, "structure": {"cell": {"a": 4.377, "b": 10.71, "c": 13.099}, "sites": [["Sr", "4c", 0, 0.0205, 0.25], ["Sr", "8f", 0, 0.2673, 0.6035], ["Ni", "4c", 0, 0.3439, 0.25], ["Ni", "8f", 0, 0.4432, 0.0811], ["Cu", "4a", 0, 0, 0]], "relaxed_in": "r²SCAN", "starting_structure": "a calculated one from the Alexandria database"}, "ground_state": {"method": "r²SCAN", "program": "our DFT code", "energy_above_hull_meV_per_atom": 106, "magnetic_order": "none"}, "notes_on_the_results": {"notes": ["By Löwdin's projections, Cu's d orbitals hold 9.76 electrons, and dxy + dx²−y² − (dxz + dyz)/2 − dz² is +0.03, with z along the axis of Vzz. These counts move charge from anions to cations, so they compare only between sites with like neighbours, and to about 0.03 electron. A positive imbalance makes Vzz more positive, but uneven p orbitals, which aren't counted, often outweigh it.", "The gradient at Ni1 and Ni2 is less sure than the known error says. In our repeats of gradients over 0.3 × 10²¹ V/m² that passed our other checks, our DFT code's and VASP's sizes differed by over a quarter at 17 of 48 sites of Ni and 12 of 44 of Ir, against 4% of all others.", "At Sr1, Sr2, Ni1 and Ni2, a coarser mesh of k-points may change the gradient by up to a quarter, or by 0.04 × 10²¹ V/m² where it is small."]}, "run_times": {"this_property": ["Our DFT code, r²SCAN single point with electric field gradients, 2 runs (14 atoms): 25 s (324 k-points) and 38 s (648 k-points) on 16 vCPUs (Intel Xeon).", "Our DFT code, r²SCAN single point (14 atoms, 324 k-points): 14 s on 16 vCPUs (AMD EPYC).", "Together these used 21 vCPU-minutes."]}}